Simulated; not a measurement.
{"formula": "NaSc(SeO3)2", "space_group": "Pnma", "property": "relaxed structure and ground state", "method": {"name": "HSEsol", "program": "dft", "in_general": "The crystal is relaxed with density functional theory in a plane-wave PAW code, using HSEsol, a hybrid of PBEsol with a quarter of exact exchange at short range, with spin. DFT starts from a learned potential's guess (PET-MAD or PET-OMat) where that lies near the starting structure, and from the starting structure too where the guess goes far. A few collinear magnetic orders are tried wherever a moment survives, and the relaxation keeps the starting symmetry unless such an order lowers it. All this is at 0 K, for perfectly ordered crystals, without zero-point energy, spin–orbit coupling, a Hubbard U or long-range dispersion forces. Here r²SCAN relaxes each crystal first and searches its magnetic orders. HSEsol then relaxes it again on a coarser k-mesh, and its energy is corrected to the usual mesh by the change that r²SCAN shows between the two. In HSE06, where we tested it, that leaves an error of about 2 meV per atom in an insulator, and up to 20 in a metal. Where both functionals give a crystal no moments and a gap of over 0.15 eV, and r²SCAN shows that the coarser mesh displaces its structure, that is corrected in the same way.", "caveats": ["HSEsol keeps HSE06's screening length, which HSE06's authors chose partly by its agreement with 13 solids' measured band gaps, and this crystal may have been among them."]}, "values": {"volume_Å3_per_atom": 13.99, "density_g_per_cm3": 3.82, "formation_energy_eV_per_atom": -1.841, "band_gap_eV": 5.35, "least_direct_gap_eV": 5.42, "magnetic_order": "none"}, "structure": {"cell": {"a": 12.677, "b": 5.453, "c": 8.093}, "sites": [["Na", "4c", 0.1068, 0.25, 0.0133], ["Sc", "4c", 0.4007, 0.25, 0.2005], ["Se", "4c", 0.2078, 0.25, 0.4948], ["Se", "4c", 0.4293, 0.25, 0.7827], ["O", "4c", 0.3354, 0.25, 0.4377], ["O", "4c", 0.476, 0.25, 0.9761], ["O", "8d", 0.0037, 0.5136, 0.1984], ["O", "8d", 0.2099, 0.0084, 0.624]], "relaxed_in": "HSEsol", "starting_structure": "a measured one from the Crystallography Open Database", "before_relaxation": {"space_group": "Pnma", "cell": {"a": 12.807, "b": 5.465, "c": 8.141}, "sites": [["Na", "4c", 0.1139, 0.25, 0.0119], ["Sc", "4c", 0.4001, 0.25, 0.1999], ["Se", "4c", 0.2076, 0.25, 0.4948], ["Se", "4c", 0.4312, 0.25, 0.7818], ["O", "4c", 0.3338, 0.25, 0.4359], ["O", "4c", 0.4751, 0.25, 0.9762], ["O", "8d", 0.0029, 0.5123, 0.1993], ["O", "8d", 0.2102, 0.0089, 0.6233]]}}, "measured": ["Measured at 298 K: a = 12.807 Å, b = 5.465 Å and c = 8.141 Å (Song and Ok, Inorganic Chemistry, 2015; COD 4342919). The relaxed volume is 1.8% smaller. In the measured cell, the relaxed fractional coordinates put every atom within 0.10 Å of its measured place."], "notes_on_the_results": {"notes": ["Relaxed NaSc(SeO₃)₂: space group Pnma, 40 atoms in the primitive cell, 13.99 Å³ per atom, 3.82 g/cm³", "Neighbours: Na has 8 O at 2.45 to 2.89 Å [1 more O at 3.46 Å]. Sc has 6 O at 2.05 to 2.11 Å [ScO₆ octahedron, angles 84 to 94°]. Se1 and Se2 have 3 O at 1.67 to 1.69 Å [SeO₃ trigonal pyramid]. O1 has 1 Se at 1.68 Å, 1 Sc at 2.09 Å (Se–O–Sc 129°) and 2 Na at 2.89 Å. O2 has 1 Se at 1.67 Å and 1 Sc at 2.05 Å (Se–O–Sc 132°). O3 has 1 Se at 1.69 Å, 1 Sc at 2.11 Å (Se–O–Sc 133°) and 2 Na at 2.45 and 2.56 Å. O4 has 1 Se at 1.68 Å, 1 Sc at 2.08 Å (Se–O–Sc 135°) and 1 Na at 2.86 Å. The shortest Na–Sc distance is 3.49 Å and Na–Na 3.85 Å.", "Formation energy: −1.841 eV per atom, from bcc Na (space group Im-3m), hcp Sc (space group P6_3/mmc, ferromagnetic in the lowest state that our search found in HSEsol, unlike the real metal), trigonal Se (space group P3_121) and O₂ molecules.", "Magnetism: no moments.", "r²SCAN had relaxed the crystal to 14.33 Å³ per atom.", "Band gap (HSEsol): 5.35 eV, indirect, from Γ to a point near k = (0, 0, 0.33). At their nearest, the two edges' k-points lie 0.26 Å⁻¹ apart. The least direct gap is 5.42 eV, at Γ. On this structure r²SCAN's gap is 4.36 eV, from Γ to the zone-boundary point k = (0, 0, 0.5), and its least direct gap is 4.42 eV. Here k is in the reciprocal axes of the conventional cell."]}, "run_times": {"this_calculation": ["The learned potential PET-MAD, first guess at the structure, which DFT may not use (40 atoms): 17 s on 4 vCPUs (AMD EPYC).", "r²SCAN single point, 3 runs (40 atoms): from 11 s (105 k-points) to 19 s (24 k-points, spin-polarised) on 16 vCPUs (AMD EPYC), summing to 43 s.", "r²SCAN single point (40 atoms, 6 k-points): 12 s on 4 vCPUs (AMD EPYC).", "r²SCAN relaxation (40 atoms, 24 k-points, 5 steps): 22 s on 16 vCPUs (AMD EPYC).", "HSEsol relaxation (40 atoms, 6 k-points, 5 steps): 4.6 min on 16 vCPUs (AMD EPYC).", "r²SCAN single point with band energies, 2 runs (40 atoms, 24 k-points): 15 s (bands at 19 k-points) and 18 s (bands at 59 k-points) on 16 vCPUs (AMD EPYC).", "HSEsol single point with band energies (40 atoms, 18 k-points, bands at 2 k-points): 2.7 min on 32 vCPUs (AMD EPYC).", "Together these used 3.1 vCPU-hours."]}}